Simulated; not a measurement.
{"property": "core-level binding energies and their shifts (XPS)", "surface": "Ru(0001), with a full layer of H in fcc hollows", "species": "SiH2(NEt2)2 (bis(diethylamino)silane), after a reaction on the surface. It has become C8H23N2Si (with H from the slab, bonded to the surface's Ru). Within the slab 3 Ru–H bonds opened.", "structure_from": "r²SCAN+rVV10 in our DFT code relaxed it, after a search with a learned potential. That search was for the whole adsorbate and met this product on the way, so other products may lie lower, and the barrier to it wasn't calculated. In that functional it lies at -1.39 eV from the clean slab and the free adsorbate.", "series": ["Core levels of the products of the adsorption of the disubstituted silanes, SiH2X2, on Ru(0001), with a full layer of H in fcc hollows, changing the group X", "Core levels of the products of the adsorption of SiH2(NEt2)2 on Ru(0001), changing how the surface is ended"], "slab": "The slab was cut from the bulk crystal, with 4 atomic layers. The lowest 2 are held at the bulk's places. Its pattern was then repeated in a wider cell. Here its cell has 100 Ru, 47 H, Si, 8 C and 2 N in all, on 1.57 nm², which makes 0.63 of the added species per nm².", "definition": "A binding energy is the energy that takes one electron out of that atom's core shell, with the other electrons relaxed and the nuclei held, as in the main line of an X-ray photoelectron spectrum (XPS). It counts from the Fermi level. For a shift from a gas, the clean face's work function is added. A shift is this line less the other, so that a positive one is a higher binding energy. Its initial-state part is the change in the depth of the shell's Kohn–Sham level without a hole, and its final-state part is the rest, which is negative where the hole is better screened. Satellites, multiplets and vibrations are left out.", "method": "Plane-wave PAW DFT in VASP 6.6.1, in r²SCAN, RPBE and PBEsol, all on that one structure, with a cutoff of 450 eV, real-space projectors, Gaussian smearing of 0.15 eV, a shifted 3×3 mesh, and the Coulomb kernel cut off across the vacuum. The PAW files are Ru, H, Si_GW, C and N_GW. Each energy is the difference of two self-consistent total energies, with and without the hole (ΔSCF). The hole is spherical and has no spin, and the rest of the core is frozen. The runs have no spin. The electron goes to the Fermi level. Our own classical correction, for a charge and its mirror image with the calculated dipole, takes out the repulsion of the hole's periodic images. Charges are Bader's, from critic2, and count the hole's own. They're only a rough guide to a shift, since a hole makes its atom's basin swell, and the border between two atoms of one element moves easily. So a species' gain of Bader electrons overstates what the hole draws from the slab, most of all where its atom is bonded to the surface. A bond here is a distance within about 0.4 Å of the sum of two covalent radii. For H that is 0.3 Å, so a line's fragment may be named without an H that bridges to the surface.", "scale": "The calculation gives only differences, so each functional is made to match one measured line of each element, which no shift depends on: Si 2p3/2 at 107.1 eV in SiH4 gas (our estimate from the 107.3 eV that Ozaki et al., 2016 give for Si 2p, which we take for the doublet's centre); N 1s at 405.52 eV in NH3 gas (as given by Jana and Herbert, 2023); C 1s at 290.84 eV in CH4 gas (as given by Wang and Chong, 2025); Ru 3d5/2 at 280 eV from the Fermi level in ruthenium (as given by the X-Ray Data Booklet).", "known_errors": "Our lab check was on faces of metals, clean and with atoms or small molecules. r²SCAN missed 19 measured shifts of the substrate's own top atoms by 0.07 eV on average, or 20% of their mean size (RPBE by 0.06 eV and PBEsol by 0.06 eV), and by 0.1 at most, and had the right sign in 15 of the 15 of 0.2 eV or more. It missed 34 binding energies by 0.20 eV on average, or 0.05% (RPBE by 0.26 eV and PBEsol by 0.27 eV), and by 0.7 at most. In a change of those from one species or surface to another it missed by 0.29 eV, or 23% of the changes' mean size. That met our own marks. It had no case like this one, with such a species on this sort of substrate, so these values' errors may be larger. On the molecules by which we chose the PAW files, r²SCAN's shifts differed on average from those of all-electron PySCF, whose whole core relaxes, by 0.18 eV for Si (7%; 6 molecules; 0.11 eV in the final-state part alone), 0.04 eV for N (1%; 8 molecules; 0.02 eV in the final-state part alone), 0.05 eV for C (1%; 10 molecules; 0.03 eV in the final-state part alone) and 0.34 eV for Ru (5%; 3 molecules; 0.07 eV in the final-state part alone). In tests on Al, Cu or Ru, a line moved by 0.02 eV on average and 0.07 at most with the holes twice as far apart, at the same coverage (6 holes, in PBEsol); by 0.01 eV on average and 0.02 at most with a finer k-mesh (6 holes, in PBEsol); by 0.04 eV on average and 0.14 at most with a cutoff of 600 eV and exact projectors (6 holes, in r²SCAN). At the top of a tall species the holes' distance moved one by 0.11 eV. No thicker slab of a metal was tested. No shift of a surface species from a free molecule was checked against measurements, and such a one also has the error of the face's vacuum level. The lines are for this coverage, and include the field of the species in the other cells. In three PBEsol tests outside metals, a quarter of the coverage moved a line by 0.14 to 0.37 eV, or 14 to 27% of the species' change to the vacuum level. A line also depends on its structure: bonds 0.02 Å shorter moved one molecule's Hf 4f by 0.22 eV.", "substrate": {"about": "Its own lines are of a hole in a supercell of 96 atoms of the bulk crystal, at the slab's calculated lattice. The scales' crystals have lattices of their own, so even a pure metal's line can differ a little from the one that sets its scale.", "binding_energy_eV": {"Ru 3d5/2": {"r²SCAN": 279.99, "RPBE": 280.0, "PBEsol": 279.99}}, "clean_face's_work_function_eV": {"r²SCAN": 5.0, "RPBE": 4.84, "PBEsol": 5.03}, "work_function_with_the_species_in_r²SCAN_eV": 3.45}, "lines": [{"line": "Si 2p3/2", "atom": "Si1", "which_is": "Si in C8H23N2Si, bonded to 2 H and 2 N, and to 2 Ru of the surface", "atoms_like_it_with_itself": 1, "bond_lengths_ang": {"H": [1.64, 1.7], "N": [1.72, 1.96], "surface Ru": [2.34, 2.44]}, "height_over_the_clean_face's_outermost_heavy_atom_ang": 2.2, "binding_energy_eV": {"r²SCAN": 101.12, "RPBE": 101.08, "PBEsol": 101.05}, "shifts": [{"from": "free SiH2(NEt2)2's Si bonded to 2 H and 2 N", "eV": {"r²SCAN": 0.01, "RPBE": -0.1, "PBEsol": 0.02}, "initial-state_part_in_r²SCAN_eV": 2.78, "final-state_part_in_r²SCAN_eV": -2.77}], "in_r²SCAN": {"bader_charge_without_and_with_the_hole_e": [2.36, 1.45], "species'_gain_of_bader_electrons_with_the_hole": 1.02, "correction_for_the_hole's_images_already_included_eV": -0.01}}, {"line": "N 1s", "atom": "N2", "which_is": "N in C8H23N2Si, bonded to H, 2 C and Si", "atoms_like_it_with_itself": 1, "bond_lengths_ang": {"H": [1.03], "C": [1.5, 1.5], "Si": [1.96]}, "height_over_the_clean_face's_outermost_heavy_atom_ang": 3.2, "binding_energy_eV": {"r²SCAN": 400.88, "RPBE": 400.87, "PBEsol": 400.87}, "shifts": [{"from": "free SiH2(NEt2)2's N bonded to 2 C and Si", "eV": {"r²SCAN": 2.35, "RPBE": 2.22, "PBEsol": 2.19}, "initial-state_part_in_r²SCAN_eV": 4.22, "final-state_part_in_r²SCAN_eV": -1.87}], "in_r²SCAN": {"bader_charge_without_and_with_the_hole_e": [-1.32, -1.29], "species'_gain_of_bader_electrons_with_the_hole": 0.54, "correction_for_the_hole's_images_already_included_eV": -0.06}}, {"line": "C 1s", "atom": "C3", "which_is": "C in C8H23N2Si, bonded to 2 H, N and C", "atoms_like_it_with_itself": 2, "bond_lengths_ang": {"H": [1.09, 1.1], "N": [1.46], "C": [1.52]}, "height_over_the_clean_face's_outermost_heavy_atom_ang": 3.8, "doubt": "With a hole in every cell the work function is under 2 eV, so the species probably draws too many electrons. In one such test, putting the holes twice as far apart cut those by 30%, and the line by 0.11 eV.", "binding_energy_eV": {"r²SCAN": 285.95, "RPBE": 285.94, "PBEsol": 285.91}, "shifts": [{"from": "free SiH2(NEt2)2's C bonded to 2 H, N and C", "eV": {"r²SCAN": -0.21, "RPBE": -0.3, "PBEsol": -0.24}, "initial-state_part_in_r²SCAN_eV": 1.43, "final-state_part_in_r²SCAN_eV": -1.64}], "in_r²SCAN": {"bader_charge_without_and_with_the_hole_e": [0.39, -0.73], "species'_gain_of_bader_electrons_with_the_hole": 0.42, "range_of_the_like_atoms'_initial-state_shifts_from_this_one_eV": [0.0, 0.13], "correction_for_the_hole's_images_already_included_eV": -0.11}}, {"line": "C 1s", "atom": "C4", "which_is": "C in C8H23N2Si, bonded to 2 H, N and C", "atoms_like_it_with_itself": 2, "bond_lengths_ang": {"H": [1.09, 1.09], "N": [1.5], "C": [1.51]}, "height_over_the_clean_face's_outermost_heavy_atom_ang": 3.6, "binding_energy_eV": {"r²SCAN": 286.63, "RPBE": 286.6, "PBEsol": 286.55}, "shifts": [{"from": "free SiH2(NEt2)2's C bonded to 2 H, N and C", "eV": {"r²SCAN": 0.48, "RPBE": 0.36, "PBEsol": 0.39}, "initial-state_part_in_r²SCAN_eV": 2.2, "final-state_part_in_r²SCAN_eV": -1.72}], "in_r²SCAN": {"bader_charge_without_and_with_the_hole_e": [0.26, -0.79], "species'_gain_of_bader_electrons_with_the_hole": 0.44, "range_of_the_like_atoms'_initial-state_shifts_from_this_one_eV": [0.0, 0.18], "correction_for_the_hole's_images_already_included_eV": -0.08}}, {"line": "N 1s", "atom": "N5", "which_is": "N in C8H23N2Si, bonded to 2 C and Si", "atoms_like_it_with_itself": 1, "bond_lengths_ang": {"C": [1.46, 1.47], "Si": [1.72]}, "height_over_the_clean_face's_outermost_heavy_atom_ang": 3.4, "binding_energy_eV": {"r²SCAN": 398.54, "RPBE": 398.54, "PBEsol": 398.65}, "shifts": [{"from": "free SiH2(NEt2)2's N bonded to 2 C and Si", "eV": {"r²SCAN": 0.0, "RPBE": -0.11, "PBEsol": -0.03}, "initial-state_part_in_r²SCAN_eV": 1.82, "final-state_part_in_r²SCAN_eV": -1.82}], "in_r²SCAN": {"bader_charge_without_and_with_the_hole_e": [-1.56, -1.33], "species'_gain_of_bader_electrons_with_the_hole": 0.51, "correction_for_the_hole's_images_already_included_eV": -0.07}}, {"line": "C 1s", "atom": "C6", "which_is": "C in C8H23N2Si, bonded to 3 H and C", "atoms_like_it_with_itself": 2, "bond_lengths_ang": {"H": [1.09, 1.09, 1.09], "C": [1.52]}, "height_over_the_clean_face's_outermost_heavy_atom_ang": 3.9, "doubt": "With a hole in every cell the work function is under 2 eV, so the species probably draws too many electrons. In one such test, putting the holes twice as far apart cut those by 30%, and the line by 0.11 eV.", "binding_energy_eV": {"r²SCAN": 284.9, "RPBE": 284.94, "PBEsol": 284.87}, "shifts": [{"from": "free SiH2(NEt2)2's C bonded to 3 H and C", "eV": {"r²SCAN": -0.3, "RPBE": -0.38, "PBEsol": -0.33}, "initial-state_part_in_r²SCAN_eV": 1.22, "final-state_part_in_r²SCAN_eV": -1.52}], "in_r²SCAN": {"bader_charge_without_and_with_the_hole_e": [0.0, -1.11], "species'_gain_of_bader_electrons_with_the_hole": 0.35, "range_of_the_like_atoms'_initial-state_shifts_from_this_one_eV": [0.0, 0.32], "correction_for_the_hole's_images_already_included_eV": -0.11}}, {"line": "C 1s", "atom": "C7", "which_is": "C in C8H23N2Si, bonded to 3 H and C", "atoms_like_it_with_itself": 2, "bond_lengths_ang": {"H": [1.09, 1.09, 1.09], "C": [1.52]}, "height_over_the_clean_face's_outermost_heavy_atom_ang": 4.0, "doubt": "With a hole in every cell the work function is under 2 eV, so the species probably draws too many electrons. In one such test, putting the holes twice as far apart cut those by 30%, and the line by 0.11 eV.", "binding_energy_eV": {"r²SCAN": 285.79, "RPBE": 285.81, "PBEsol": 285.71}, "shifts": [{"from": "free SiH2(NEt2)2's C bonded to 3 H and C", "eV": {"r²SCAN": 0.59, "RPBE": 0.49, "PBEsol": 0.51}, "initial-state_part_in_r²SCAN_eV": 2.01, "final-state_part_in_r²SCAN_eV": -1.42}], "in_r²SCAN": {"bader_charge_without_and_with_the_hole_e": [0.01, -1.12], "species'_gain_of_bader_electrons_with_the_hole": 0.39, "range_of_the_like_atoms'_initial-state_shifts_from_this_one_eV": [0.0, 0.08], "correction_for_the_hole's_images_already_included_eV": -0.12}}, {"line": "Ru 3d5/2", "atom": "Ru8", "which_is": "surface Ru bonded to 3 H and 9 Ru, and to Si of the species", "atoms_like_it_with_itself": 2, "bond_lengths_ang": {"H": [1.68, 1.85, 1.88], "Ru": "2.70 to 2.86", "species Si": [2.34]}, "height_over_the_clean_face's_outermost_heavy_atom_ang": 0.3, "binding_energy_eV": {"r²SCAN": 279.99, "RPBE": 279.98, "PBEsol": 279.93}, "shifts": [{"from": "the substrate's own line", "eV": {"r²SCAN": 0.0, "RPBE": -0.02, "PBEsol": -0.06}, "initial-state_part_in_r²SCAN_eV": -0.1, "final-state_part_in_r²SCAN_eV": 0.1}], "in_r²SCAN": {"bader_charge_without_and_with_the_hole_e": [-0.03, -0.31], "correction_for_the_hole's_images_already_included_eV": 0.0}}, {"line": "Ru 3d5/2", "atom": "Ru9", "which_is": "surface Ru bonded to 2 H and 9 Ru", "atoms_like_it_with_itself": 1, "bond_lengths_ang": {"H": [1.85, 1.87], "Ru": "2.59 to 2.72"}, "height_over_the_clean_face's_outermost_heavy_atom_ang": 0.0, "binding_energy_eV": {"r²SCAN": 279.65, "RPBE": 279.68, "PBEsol": 279.67}, "shifts": [{"from": "the substrate's own line", "eV": {"r²SCAN": -0.34, "RPBE": -0.32, "PBEsol": -0.32}, "initial-state_part_in_r²SCAN_eV": -0.26, "final-state_part_in_r²SCAN_eV": -0.08}], "in_r²SCAN": {"bader_charge_without_and_with_the_hole_e": [0.09, -0.22], "correction_for_the_hole's_images_already_included_eV": 0.0}}], "agreement_of_the_functionals": {"shifts_whose_sign_they_agree_on": 6, "shifts_whose_sign_they_disagree_on": 0, "other_shifts_within_0.1_eV_of_zero_in_one_or_more": 3, "their_mean_span": "0.10 eV, or 20% of the shifts' mean size"}, "clean_face's_top_atoms'_binding_energies_in_r²SCAN_eV": ["Ru bonded to 3 H and 9 Ru, 0.0 Å deep: 279.77", "Ru bonded to 12 Ru, 2.1 Å deep: 280.10"], "structure": {"about": "In Å, with z along the outward normal. The atoms with lines are numbered, and the rest of the species and the slab's nearest atoms follow.", "cell_ang": [[13.485, 0.0, 0.0], [-6.743, 11.678, 0.0], [0.0, 0.0, 23.0]], "atoms": ["Si1 0.00 0.00 0.00", "N2 -1.45 0.82 1.04", "C3 1.23 -1.97 1.57", "C4 -2.56 -0.12 1.42", "N5 1.09 -0.56 1.21", "C6 3.54 -0.18 1.68", "C7 -0.48 3.00 1.80", "Ru8 -0.64 -1.19 -1.91", "Ru9 -1.94 1.15 -2.22", "H -1.87 1.45 0.35", "H -0.82 -1.47 -0.26", "H 0.72 1.44 -0.30", "C -2.18 -1.15 2.46", "C -1.02 1.65 2.21", "H -1.42 -1.83 2.09", "H -1.83 -0.70 3.39", "H -3.06 -1.75 2.69", "H -2.90 -0.61 0.51", "H -3.39 0.50 1.78", "H -1.90 1.78 2.85", "H -0.28 1.07 2.76", "H -1.21 3.57 1.22", "H 0.43 2.94 1.21", "H -0.24 3.58 2.70", "C 1.21 -2.24 3.07", "C 2.11 0.33 1.79", "H 0.30 -1.85 3.54", "H 2.06 -1.77 3.57", "H 1.27 -3.31 3.26", "H 2.16 -2.37 1.14", "H 0.43 -2.54 1.09", "H 2.04 1.29 1.28", "H 1.88 0.52 2.85", "H 3.72 -1.06 2.30", "H 3.78 -0.44 0.65", "H 4.23 0.61 1.99", "H -2.13 -2.07 -1.18", "Ru 0.72 1.19 -2.00", "H 0.76 2.92 -1.18", "H 0.84 -2.06 -1.22", "H -3.30 0.38 -1.22", "H -1.94 2.71 -1.18", "H 2.22 0.36 -1.22", "H 4.82 0.38 -1.18", "H 3.47 -1.98 -1.16", "Ru -3.28 1.92 -4.30", "Ru -0.59 1.91 -4.30", "Ru -1.92 -0.41 -4.30", "Ru -3.30 3.49 -2.20", "Ru -3.32 -1.19 -2.22", "Ru -0.61 3.50 -2.22", "Ru -4.66 1.16 -2.21", "Ru -1.97 -3.55 -2.21", "Ru 0.76 -3.56 -2.21", "H -4.66 -1.96 -1.16", "Ru 2.14 -1.20 -2.20", "Ru -0.60 -2.74 -4.30", "Ru 0.74 -0.41 -4.29", "H -0.61 5.05 -1.17", "H -0.60 -4.29 -1.16"]}, "run_times": ["the ground state of a slab in VASP, in PBEsol and then RPBE and then r²SCAN (158 atoms): 5,183 s on 16 vCPUs (AMD EPYC).", "a core hole of a slab in VASP, in PBEsol and then RPBE and then r²SCAN, 9 runs (158 atoms): 4,622 to 8,991 s each on 16 vCPUs (AMD EPYC, Intel Xeon)."]}